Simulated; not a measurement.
{"formula": "Fe3PdP2", "space_group": "Pmc2_1", "property": "band gap", "method": {"name": "HSE06, without phonons or spin–orbit coupling", "program": "dft", "known_error": "In our tests HSE06 closed several narrow gaps, of up to 0.3 eV, and an optical one of 0.75 eV. A zero can also be false where the real crystal has a lower symmetry."}, "notes": ["The run keeps the crystal's symmetry, so it could miss a gap that needs orbitals or charges to order.", "The remaining notes are on the crystal's structure and ground state.", "r²SCAN puts the magnetic metals Cr, Fe and Co too low in energy beside many of their compounds, so one that has been made can seem unstable, most of all where that element is among its competing phases.", "r²SCAN can give a metal moments that are too large, or that the real one lacks, and can choose the wrong order."], "values": {"band_gap_eV": 0.0}, "structure": {"cell": {"a": 3.638, "b": 6.557, "c": 5.963}, "sites": [["Fe", "2a", 0, 0.0862, 0], ["Fe", "2a", 0, 0.3124, 0.3792], ["Fe", "2b", 0.5, 0.1827, 0.6686], ["Pd", "2b", 0.5, 0.4122, 0.0499], ["P", "2a", 0, 0.3575, 0.7515], ["P", "2b", 0.5, 0.1188, 0.3057]], "relaxed_in": "r²SCAN", "starting_structure": "a guess, made by putting other elements into another crystal's structure, and relaxing or resizing it with learned potentials"}, "ground_state": {"method": "r²SCAN", "program": "dft", "energy_above_hull_meV_per_atom": 52, "band_gap_eV": 0.0, "magnetic_order": "antiferromagnetic"}, "notes_on_the_results": {"notes": ["The valence and conduction bands overlap, by at least 0.04 eV."]}, "run_times": {"this_property": ["HSE06 single point with band energies (24 atoms, 54 k-points, bands at 12 k-points, spin-polarised): 4.8 min on 16 vCPUs (AMD EPYC).", "HSE06 single point (24 atoms, 54 k-points, spin-polarised): 3.0 min on 16 vCPUs (AMD EPYC).", "Together these used 2.1 vCPU-hours."]}}